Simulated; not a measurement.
{"formula": "Mn2Ir", "space_group": "Pnma", "property": "electric field gradients and quadrupole couplings", "method": {"name": "r²SCAN", "program": "dft", "known_error": "These runs use the DFT code's usual PAW data, as the ground state did."}, "notes": ["The gradients are for atoms at rest. Vzz is the tensor's principal value of largest size. A coupling is the size of eQVzz/h, for the isotope's tabulated quadrupole moment Q (Stone, IAEA, INDC(NDS)-0833, 2021). A site's number counts its element's sites in the structure's order.", "Spin–orbit coupling is left out, which can move the gradients at and beside Ir. In our tests it moved some heavy elements' by next to nothing, and Bi's in Bi₂Se₃ by over half.", "The gradients are those of the magnetic state, whose order, uneven filling of the orbitals or slight distortion can give a site a gradient or an asymmetry that the structure's symmetry forbids. Where it makes a site's atoms differ, the largest is given. An NQR line leaves out the hyperfine field of that order, which would split it.", "The remaining notes are on the crystal's structure and ground state.", "A non-collinear magnetic order, of which none was calculated, may be lower.", "r²SCAN can give a metal moments that are too large, or that the real one lacks, and can choose the wrong order.", "r²SCAN's large moments on Mn made several metals' volumes over 5% too large in our tests."], "caution": "Some of these results are doubtful; see the notes after them.", "values": {"sites": {"Mn1": {"Vzz_1e21_V_per_m2": 1.46, "asymmetry": 0.76, "isotope": "55Mn", "quadrupole_coupling_size_MHz": 11.6, "highest_NQR_line_MHz": 3.2}, "Mn2": {"Vzz_1e21_V_per_m2": -3.19, "asymmetry": 0.99, "isotope": "55Mn", "quadrupole_coupling_size_MHz": 25.4, "highest_NQR_line_MHz": 6.74}, "Ir": {"Vzz_1e21_V_per_m2": 10.5, "asymmetry": 0.36, "Vzz_axis": "towards a neighbouring Mn", "isotope": "191Ir", "quadrupole_coupling_size_MHz": 207, "highest_NQR_line_MHz": 106}}}, "structure": {"cell": {"a": 4.805, "b": 4.312, "c": 8.176}, "sites": [["Mn", "4c", 0.1789, 0.25, 0.017], ["Mn", "4c", 0.135, 0.25, 0.6717], ["Ir", "4c", 0.1959, 0.25, 0.34]], "relaxed_in": "r²SCAN", "starting_structure": "a calculated one from the Alexandria database"}, "ground_state": {"method": "r²SCAN", "program": "dft", "energy_above_hull_meV_per_atom": null, "magnetic_order": "antiferromagnetic"}, "notes_on_the_results": {"notes": ["By Löwdin's projections in the DFT code, Ir's d orbitals hold 8.21 electrons, and dxy + dx²−y² − (dxz + dyz)/2 − dz² is +0.02, with z along the axis of Vzz. These counts move charge from anions to cations, so they compare only between sites with like neighbours, and to about 0.03 electron. A positive imbalance makes Vzz more positive, but uneven p orbitals, which aren't counted, often outweigh it.", "The gradient at Ir is less sure than the known error says.", "At Mn1 and Mn2, a coarser mesh of k-points may change the gradient by up to a quarter, or by 0.04 × 10²¹ V/m² where it is small.", "Where the asymmetry is near 1, Vzz's sign and axis say little.", "The remaining notes are on the crystal's structure and ground state.", "We don't give the energy above the hull, which is in doubt."]}, "run_times": {"this_property": ["r²SCAN single point with electric field gradients (12 atoms, 1,100 k-points, spin-polarised): 2.6 min on 16 vCPUs (Intel Xeon).", "r²SCAN single point with electric field gradients on a coarser k-mesh as a check (12 atoms, 480 k-points, spin-polarised): 4.0 min on 4 vCPUs (Intel Xeon).", "r²SCAN single point (12 atoms, 480 k-points, spin-polarised): 80 s on 16 vCPUs (Intel Xeon).", "Together these used 78 vCPU-minutes."]}}